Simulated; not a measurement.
{"material": "amorphous Sb₃₇S₃₅Se₂₈", "family": "infrared chalcogenide glasses", "design": {"base": "Se", "second": "S", "second_percent": 35, "third": "Sb", "third_percent": 37, "fourth": null, "fourth_percent": 0}, "nominal_atomic_percent": {"S": 35.0, "Sb": 37.0, "Se": 28.0}, "method": "One cell of this glass. A learned potential (a NEP) made a melt of about 100 atoms at 1400 K. The DFT code then cooled it on r²SCAN+rVV10's own forces, from 1200 to 300 K at 14 K/ps under 0.3 GPa, at Γ, with large-core PAW datasets, a cutoff of 300 eV, a smearing of 0.15 eV, steps of 7 fs and a loose convergence of the electrons. It then relaxed the atoms and the volume at 0 K, with its usual datasets. One cell's values scatter about the glass's. The load was chosen to bring six trial glasses near their measured densities when a learned potential cooled them. So fast a quench leaves more disorder than a real glass has, and the composition may really crystallise or unmix. The DFT code calculated the cells in r²SCAN+rVV10 at Γ, without spin. A cell counts as relaxed if no force is over 0.15 eV/Å. A learned potential proposes how the ions follow a strain or a field, and directions in which it slides are pinned. That can leave one cell's modulus a fifth too high. The moduli are Voigt's averages, an upper bound. Neighbours are counted within 0.4 Å of the sum of their covalent radii but not across four-membered rings, and their means are over the atoms. The mean bond length averages each kind of bond's median. The formation energy is from the elements' crystals, in the same build and at the same cutoff but on their own k-meshes, with no correction. The electrons' responses are plain r²SCAN's. ε∞ and the Born charges are by perturbation theory, on a shifted 2×2×2 mesh. The spectrum is the DFT code's, of independent electrons on a 2×2×2 mesh, with the empty bands raised by HSE06's shift. Tauc's line is fitted where α is 100,000 to 400,000 per cm. The index is at 1550 nm, from that spectrum alone. The index leaves out the defects' absorption, below the Tauc gap or under 0.25 eV in r²SCAN. From that cut up to the foot of the range of Tauc's fit, or to 0.2 eV above the cut if that is higher, ε₂ is capped by a curve of Tauc's form, (1 − cut/E)², which is scaled to meet the spectrum there, so that ε₂ falls to zero with no step. That shape is a choice. The cut, and the share of ε₂ that the cap keeps, are the whole glass's. A nearly gapless cell's index can be a fifth from the others'.", "check_against_measurements": "None of these values has been checked against measurements.", "atoms_in_the_cell": {"S": 34, "Sb": 36, "Se": 27}, "density_g_per_cm3": 4.427, "youngs_modulus_gpa": null, "mean_coordination": 2.474, "mean_bond_length_angstrom": 2.54, "formation_energy_ev_per_atom": -0.185, "static_dielectric_constant": 20.018, "refractive_index": 2.884, "tauc_gap_ev": 1.796, "bulk_modulus_gpa": null, "shear_modulus_gpa": null, "electronic_dielectric_constant": 8.483, "hse06_gap_between_levels_at_gamma_ev": 1.838, "failures": [], "structure_relaxed_by_dft": {"cubic_cell_side_angstrom": 14.183, "positions_angstrom": {"S": [[10.333, 12.014, 13.907], [12.745, 7.053, 9.88], [10.641, 0.784, 7.519], [13.805, 6.694, 3.411], [7.178, 7.634, 13.455], [5.492, 2.097, 7.918], [12.375, 0.399, 1.34], [12.48, 11.022, 2.45], [14.095, 14.037, 6.878], [3.063, 12.369, 13.11], [5.22, 6.991, 10.514], [10.675, 8.599, 0.614], [11.596, 3.389, 2.357], [5.294, 10.146, 1.062], [9.666, 5.298, 14.148], [4.01, 10.416, 9.962], [8.053, 12.965, 6.914], [5.802, 5.228, 1.933], [2.287, 4.204, 2.086], [3.257, 4.38, 9.534], [13.447, 3.67, 1.488], [1.647, 5.867, 6.26], [1.167, 9.326, 11.7], [13.454, 6.813, 13.237], [1.804, 2.453, 11.99], [6.565, 9.813, 6.615], [12.583, 10.56, 11.202], [1.836, 7.922, 8.599], [7.644, 8.786, 2.767], [5.848, 6.668, 8.568], [6.284, 2.827, 4.556], [1.038, 0.958, 3.539], [9.783, 3.212, 5.0], [9.945, 6.433, 3.685]], "Sb": [[7.827, 2.158, 6.462], [12.574, 9.1, 8.391], [12.125, 13.049, 8.019], [4.348, 5.476, 4.005], [4.113, 3.88, 0.566], [5.112, 12.539, 0.328], [7.204, 8.341, 11.131], [4.983, 10.787, 3.483], [7.62, 4.233, 10.047], [8.637, 11.849, 4.817], [12.459, 12.89, 3.985], [0.882, 6.976, 10.833], [10.194, 10.534, 11.304], [0.432, 1.461, 1.233], [7.829, 3.875, 2.979], [0.385, 0.437, 11.957], [3.516, 0.561, 3.653], [0.326, 1.761, 8.374], [3.277, 9.083, 13.356], [13.464, 9.29, 13.421], [3.38, 2.018, 10.095], [10.356, 2.899, 0.152], [1.799, 10.345, 8.822], [1.508, 6.718, 1.505], [0.62, 3.998, 5.096], [4.766, 8.123, 6.802], [0.406, 7.865, 5.367], [12.624, 12.302, 0.317], [4.251, 4.081, 7.291], [11.598, 1.677, 5.469], [10.983, 6.606, 11.977], [6.266, 11.74, 8.071], [4.024, 12.751, 10.868], [8.346, 9.514, 0.463], [8.365, 13.774, 12.414], [11.304, 6.395, 1.595]], "Se": [[7.029, 1.027, 10.568], [2.8, 10.919, 6.393], [3.252, 6.522, 13.375], [8.081, 2.062, 1.111], [3.044, 12.346, 2.6], [9.532, 12.854, 10.318], [1.48, 13.243, 10.096], [11.735, 11.375, 5.998], [9.499, 8.562, 3.942], [1.512, 9.569, 1.026], [12.972, 3.536, 7.078], [9.608, 2.97, 11.295], [11.571, 4.247, 11.044], [12.22, 7.518, 6.356], [4.027, 12.826, 6.994], [9.967, 13.791, 3.705], [4.392, 1.374, 1.355], [8.704, 4.239, 7.732], [3.315, 7.686, 3.163], [10.109, 9.678, 8.705], [6.294, 6.74, 5.237], [6.604, 11.825, 12.368], [6.592, 12.804, 3.435], [12.726, 1.117, 10.232], [5.266, 1.758, 11.961], [8.893, 6.571, 10.066], [2.465, 2.467, 6.151]]}}, "notes_on_the_results": {"why_null": "Values of youngs_modulus_gpa, bulk_modulus_gpa and shear_modulus_gpa that aren't known to be sound are left out."}, "run_times": ["melt and quench on a learned NEP in LAMMPS, and an anneal on PET-MAD-S 1.6, of which only 4 hot melts are used here, 6 runs (97 to 103 atoms): 1,024 to 1,798 s each on 4 vCPUs (AMD EPYC).", "r²SCAN+rVV10 dynamics in the DFT code, for one of a quench's four stages, 16 runs (97 to 103 atoms): 230 to 392 s each on one H100.", "r²SCAN+rVV10 relaxation, 4 runs (97 to 103 atoms): 136 to 338 s each on 8 vCPUs (AMD EPYC, Intel Xeon).", "r²SCAN optical spectrum and HSE06 levels in the DFT code, 4 runs (97 to 103 atoms): 105 to 320 s each on 16 vCPUs (AMD EPYC, Intel Xeon).", "r²SCAN+rVV10 elastic constants in the DFT code, with the ions' moves proposed by the learned potential PET-MAD-S 1.6, 4 runs (97 to 103 atoms): 185 to 321 s each on 16 vCPUs (AMD EPYC, Intel Xeon).", "r²SCAN response to a field in the DFT code, 4 runs (97 to 103 atoms): 20 to 23 s each on one H100.", "r²SCAN+rVV10 force constants in the DFT code, along moves proposed by the learned potential PET-MAD-S 1.6, 4 runs (97 to 103 atoms): 155 to 244 s each on 16 vCPUs (AMD EPYC, Intel Xeon)."]}